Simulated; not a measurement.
{"formula": "Fe2Co5", "space_group": "C2/m", "property": "plasma frequency and Fermi velocity", "method": {"name": "r²SCAN", "program": "The DFT code and BoltzTraP2 26.3.1", "known_error": "In our tests on 28 metals, its plasma frequencies missed the measured ones by 13% in the median and were mostly too high, most of all in the magnets Fe and FeSn, at 1.7 and 2.6 times the measured."}, "notes": ["The sums over the Fermi surface are at 300 K, without spin–orbit coupling. The plasma frequency is Drude's, unscreened. All electrons are taken to have one mean free path λ, which isn't calculated. Correlations that make electrons heavier are left out.", "These are the figures of the magnetic order that is given, and can change much with that order.", "The remaining notes are on the crystal's structure and ground state.", "r²SCAN puts the magnetic metals Cr, Fe and Co too low in energy beside many of their compounds, so one that has been made can seem unstable, most of all where that element is among its competing phases.", "r²SCAN can give a metal moments that are too large, or that the real one lacks, and can choose the wrong order."], "caution": "Some of these results are doubtful; see the notes after them.", "values": {"plasma_frequency_eV": 7.1, "rms_fermi_velocity_1e5_m_per_s": 5.56, "resistivity_times_mean_free_path_1e-16_ohm_m2": 7.35, "lowest_plasma_frequency_eV": 6.97, "highest_plasma_frequency_eV": 7.24, "resistivity_times_mean_free_path_along_best_axis_1e-16_ohm_m2": 6.43, "resistivity_times_mean_free_path_along_worst_axis_1e-16_ohm_m2": 8.69, "spin_polarisation_of_current_percent": 67}, "structure": {"cell": {"a": 8.935, "b": 2.814, "c": 6.312, "beta": 98.29}, "sites": [["Fe", "4i", 0.4287, 0, 0.2866], ["Co", "2a", 0, 0, 0], ["Co", "4i", 0.1421, 0, 0.4279], ["Co", "4i", 0.2846, 0, 0.8584]], "relaxed_in": "r²SCAN", "starting_structure": "a calculated one from the Alexandria database"}, "ground_state": {"method": "r²SCAN", "program": "dft", "energy_above_hull_meV_per_atom": 11, "magnetic_order": "ferromagnetic"}, "notes_on_the_results": {"notes": ["The plasma frequency is 7.24 eV along b, 7.10 at 4° from c and 6.97 at 4° from the normal to the bc plane, with a root mean square of 7.10.", "The resistivity times λ is 6.43 × 10⁻¹⁶ Ω m² along b, 7.27 at 6° from the normal to the ab plane and 8.69 at 6° from a, with a harmonic mean of 7.35.", "The mean plasma frequency is 6.48 eV for the majority spin and 2.90 eV for the minority spin, which add in squares. In these sums the two spins have 0.13 and 0.57 states per eV and atom, with root-mean-square velocities of 11.7 and 2.52 × 10⁵ m/s. With one relaxation time, the current's spin polarisation is 67%, in favour of the majority spin.", "A check of the slopes at some points suggests that the interpolation makes the plasma frequency about 4% too low."]}, "run_times": {"this_property": ["r²SCAN single point with band energies, 54 runs (7 atoms, 1,152 k-points, spin-polarised): from 20 s (bands at 492 k-points) to 32 s (bands at 502 k-points) on 16 vCPUs (AMD EPYC), summing to 23 min.", "BoltzTraP2, band interpolation and Boltzmann transport, 3 runs (7 atoms, 14 bands): from 33 s (760 irreducible k-points) to 54 s (1,926 irreducible k-points) on 4 vCPUs (AMD EPYC), summing to 2.3 min.", "BoltzTraP2, band interpolation and Boltzmann transport, 2 runs (7 atoms, 14 bands): 1.8 min (5,905 irreducible k-points) and 14 min (15,570 irreducible k-points) on 32 vCPUs (Intel Xeon).", "Together these used 15 vCPU-hours."]}}